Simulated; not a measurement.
{"formula": "HgSb4S8", "space_group": "C2/c", "property": "relaxed structure and ground state", "method": {"name": "OFR2", "program": "VASP 6.6.1", "in_general": "The crystal is relaxed with density functional theory in VASP, a plane-wave PAW code, using OFR2, a meta-GGA functional that takes the density's Laplacian in place of the orbitals' kinetic energy, with spin. DFT starts from a learned potential's guess (PET-MAD or PET-OMat) where that lies near the starting structure, and from the starting structure too where the guess goes far. A few collinear magnetic orders are tried wherever a moment survives, and the relaxation keeps the starting symmetry unless such an order lowers it. All this is at 0 K, for perfectly ordered crystals, without zero-point energy, spin–orbit coupling, a Hubbard U or long-range dispersion forces. VASP gives the energies, forces and stresses, and our own optimiser moves the atoms and the cell, with the stress corrected for the finite cutoff. In our tests 14 of 17 magnets with up to four atoms gave a result, for 4 to 38 core-hours each, and most larger ones hadn't after three hours on 16 CPUs. Its stress missed its energy's slope by enough to move the volumes of elemental H, Mn and Fe by 4 to 5%, and its forces on Zr were noisy by up to 0.08 eV/Å. Two elements that it doesn't take here converged in it to energies that seem too low by over 0.1 eV per atom, and a compound could do the same.", "caveats": ["In our tests this functional took one or more elements, which it isn't run on, to energies that seem too low by over 0.1 eV per atom. A compound could do the same."]}, "structure": {"cell": {"a": 21.752, "b": 3.902, "c": 30.251, "beta": 104.06}, "sites": [["Hg", "4a", 0, 0, 0], ["Hg", "4e", 0, 0.4964, 0.25], ["Sb", "8f", 0.0744, 0.0052, 0.8693], ["Sb", "8f", 0.0744, 0.4943, 0.1193], ["Sb", "8f", 0.2146, 0.4997, 0.0424], ["Sb", "8f", 0.2146, 0.0006, 0.7924], ["S", "8f", 0.0386, 0.0034, 0.6721], ["S", "8f", 0.0386, 0.4965, 0.4221], ["S", "8f", 0.0926, 0.0029, 0.5595], ["S", "8f", 0.0926, 0.4968, 0.3095], ["S", "8f", 0.1822, 0.4991, 0.2288], ["S", "8f", 0.1822, -0.0001, 0.9788], ["S", "8f", 0.2221, 0.0009, 0.6486], ["S", "8f", 0.222, 0.5005, 0.8986]], "relaxed_in": "OFR2", "starting_structure": "a measured one from the Crystallography Open Database", "before_relaxation": {"space_group": "C2/c", "cell": {"a": 21.426, "b": 3.995, "c": 30.154, "beta": 104.26}, "sites": [["Hg", "4a", 0, 0, 0], ["Hg", "4e", 0, 0.4966, 0.25], ["Sb", "8f", 0.0747, 0.062, 0.8695], ["Sb", "8f", 0.0751, 0.4411, 0.1194], ["Sb", "8f", 0.2133, 0.435, 0.0423], ["Sb", "8f", 0.2137, 0.1015, 0.7917], ["S", "8f", 0.0394, 0.0128, 0.6727], ["S", "8f", 0.0387, 0.4879, 0.4226], ["S", "8f", 0.0936, 0.0013, 0.5595], ["S", "8f", 0.0937, 0.4915, 0.3101], ["S", "8f", 0.1814, 0.4673, 0.2278], ["S", "8f", 0.1817, 0.0138, 0.978], ["S", "8f", 0.2224, 0.0226, 0.6487], ["S", "8f", 0.2219, 0.4866, 0.8986]]}}, "values": {"volume_Å3_per_atom": 23.95, "density_g_per_cm3": 5.04, "formation_energy_eV_per_atom": -0.262, "band_gap_eV": 1.12, "magnetic_order": "none"}, "measured": ["Measured at an unlisted temperature: a = 21.426 Å, b = 3.995 Å, c = 30.154 Å and β = 104.26° (Borisov et al., Crystallography Reports 55, 224, 2010; COD 9017849). The relaxed volume is 0.4% smaller. In the measured cell, the relaxed fractional coordinates put the farthest atom 0.40 Å from its measured place."], "notes_on_the_results": {"notes": ["Relaxed HgSb₄S₈: space group C2/c, which is within 0.1 Å of space group C2/m, 52 atoms in the primitive cell, 23.95 Å³ per atom, 5.04 g/cm³", "Neighbours: Hg1 and Hg2 have 2 S at 2.35 Å (180° apart) [4 more S at 3.31 to 3.33 Å]. Sb1, Sb2, Sb3 and Sb4 have 5 S at 2.47 to 2.77 Å. S1 and S2 have 3 Sb at 2.47 to 2.76 Å. S3 and S4 have 1 Hg at 2.35 Å and 2 Sb at 2.75 to 2.76 Å. S5 and S6 have 3 Sb at 2.48 to 2.71 Å. S7 and S8 have 1 S at 2.09 Å and 2 Sb at 2.77 Å. The shortest Sb–Sb distance is 3.83 Å and Hg–Hg 3.90 Å.", "The strongest bonds, judged by their lengths, form layers, and the shortest contact between those is S–S at 3.39 Å.", "DFT ends in this structure both from the starting structure and from a learned potential's guess.", "Formation energy: −0.262 eV per atom, from solid Hg (space group R-3m), rhombohedral Sb (space group R-3m) and orthorhombic S₈ (space group Fddd).", "Magnetism: no moments survive from a start with parallel spins.", "Band gap (OFR2): 1.12 eV. Whether it is direct is left open, since the calculated cell is nearly 4 copies of a smaller one, whose bands it folds together."]}, "run_times": {"this_calculation": ["The learned potential PET-MAD, first guess at the structure, which DFT may not use (52 atoms): 16 s on 4 vCPUs (Intel Xeon).", "VASP, OFR2 single point, 2 runs (52 atoms, 12 k-points, spin-polarised, light settings): 34 to 35 min each on 16 vCPUs (AMD EPYC).", "The learned potential PET-OMat, finite-difference Hessian to precondition DFT's relaxation, 3 runs (52 atoms): 13 to 16 s each on 4 vCPUs, summing to 45 s.", "VASP, OFR2 relaxation, 3 runs (52 atoms): from 74 min (20 k-points, 3 steps) to 1.8 h (12 k-points, 8 steps) on 32 vCPUs (AMD EPYC), summing to 4.5 h.", "VASP, OFR2 single point with band energies (52 atoms, 12 k-points, bands at 156 k-points): 3.6 h on 32 vCPUs (AMD EPYC).", "Together these used 279 vCPU-hours."]}}